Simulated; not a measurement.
{"formula": "Ba3BiO3Cl3", "space_group": "Pnma", "property": "infrared spectrum", "method": {"name": "r²SCAN+rVV10, from the harmonic vibrations at Γ and the Born charges, with the response to a field in r²SCAN", "program": "dft", "known_error": "In our tests of r²SCAN on 200 measured infrared and Raman lines of 41 crystals, half of the frequencies were within 1.6% and nine in ten within 7%, soft ones worst, but no intensity was compared with a measurement."}, "notes": ["By symmetry, the optical modes are 17Ag + 13B1g + 17B2g + 13B3g, seen in Raman spectra alone; 16B1u + 12B2u + 16B3u, seen in infrared spectra alone; and 13Au, seen in neither.", "Only a few kinds of bond are examined in naming a mode's motion, so it may also stretch others.", "The lines are at their harmonic, transverse frequencies. Stability away from Γ wasn't calculated. Intensities are areas, averaged over directions and for a mole of the formula as it's written. A relative one has the largest as 100, and is null where symmetry forbids the line. Brackets give the direction of the field that is absorbed. Only the main shares of the kinetic energy are given.", "The values leave out spin–orbit coupling.", "The remaining notes are on the crystal's structure and ground state.", "Without spin–orbit coupling, a wide gap in r²SCAN+rVV10 of an oxide of Bi is typically within about 10% of the measured edge of absorption.", "With spin–orbit coupling a gap in r²SCAN+rVV10 is usually too narrow, so it needn't be nearer the real one than the gap without."], "caution": "The crystal's structure or ground state is in some doubt; see the notes after the results.", "values": {"infrared_active_lines": 44, "strongest_line_cm-1": 501, "its_intensity_km_per_mol": 747, "total_intensity_km_per_mol": 3921, "highest_polar_longitudinal_frequency_cm-1": 616, "lines": [{"frequency_cm-1": 24, "symmetry": "Au", "relative_intensity": null, "raman_active": false, "kinetic_energy": "Ba 45%, Bi 40%"}, {"frequency_cm-1": 34, "symmetry": "B1u (∥ c)", "relative_intensity": 0, "raman_active": false, "kinetic_energy": "Bi 45%, Ba 41%"}, {"frequency_cm-1": 41, "symmetry": "B2g", "relative_intensity": null, "raman_active": true, "kinetic_energy": "Ba 55%, Bi 33%"}, {"frequency_cm-1": 42, "symmetry": "Ag", "relative_intensity": null, "raman_active": true, "kinetic_energy": "Ba 55%, Bi 29%"}, {"frequency_cm-1": 49, "symmetry": "B2u (∥ b)", "relative_intensity": 0, "raman_active": false, "kinetic_energy": "Ba 58%, Bi 19%, Cl 19%"}, {"frequency_cm-1": 53, "symmetry": "B2g", "relative_intensity": null, "raman_active": true, "kinetic_energy": "Bi 57%, Ba 33%", "motion": "shifts BiO₃ groups"}, {"frequency_cm-1": 55, "symmetry": "Ag", "relative_intensity": null, "raman_active": true, "kinetic_energy": "Bi 49%, Ba 32%", "motion": "shifts BiO₃ groups"}, {"frequency_cm-1": 56, "symmetry": "B1g", "relative_intensity": null, "raman_active": true, "kinetic_energy": "Ba 59%, Cl 36%"}, {"frequency_cm-1": 58, "symmetry": "B3g", "relative_intensity": null, "raman_active": true, "kinetic_energy": "Ba 76%, Cl 18%"}, {"frequency_cm-1": 58, "symmetry": "Ag", "relative_intensity": null, "raman_active": true, "kinetic_energy": "Ba 51%, Bi 39%"}, {"frequency_cm-1": 58, "symmetry": "B3u (∥ a)", "relative_intensity": 0, "raman_active": false, "kinetic_energy": "Bi 46%, Ba 39%"}, {"frequency_cm-1": 60, "symmetry": "Au", "relative_intensity": null, "raman_active": false, "kinetic_energy": "Ba 80%"}, {"frequency_cm-1": 64, "symmetry": "B1g", "relative_intensity": null, "raman_active": true, "kinetic_energy": "Ba 56%, Cl 33%"}, {"frequency_cm-1": 66, "symmetry": "B3u (∥ a)", "relative_intensity": 0, "raman_active": false, "kinetic_energy": "Ba 51%, Bi 33%"}, {"frequency_cm-1": 67, "symmetry": "B3g", "relative_intensity": null, "raman_active": true, "kinetic_energy": "Bi 64%, Ba 24%", "motion": "shifts BiO₃ groups"}, {"frequency_cm-1": 67, "symmetry": "B2g", "relative_intensity": null, "raman_active": true, "kinetic_energy": "Ba 56%, Cl 23%, Bi 18%"}, {"frequency_cm-1": 68, "symmetry": "B2u (∥ b)", "relative_intensity": 0, "raman_active": false, "kinetic_energy": "Ba 79%"}, {"frequency_cm-1": 68, "symmetry": "Au", "relative_intensity": null, "raman_active": false, "kinetic_energy": "Ba 77%"}, {"frequency_cm-1": 69, "symmetry": "B1u (∥ c)", "relative_intensity": 0, "raman_active": false, "kinetic_energy": "Ba 72%, Cl 19%"}, {"frequency_cm-1": 69, "symmetry": "B1g", "relative_intensity": null, "raman_active": true, "kinetic_energy": "Bi 63%, Ba 28%", "motion": "shifts BiO₃ groups"}, {"frequency_cm-1": 77, "symmetry": "B3g", "relative_intensity": null, "raman_active": true, "kinetic_energy": "Ba 58%, Cl 40%"}, {"frequency_cm-1": 79, "symmetry": "Au", "relative_intensity": null, "raman_active": false, "kinetic_energy": "Ba 71%, Cl 20%"}, {"frequency_cm-1": 81, "symmetry": "B3u (∥ a)", "relative_intensity": 0, "raman_active": false, "kinetic_energy": "Ba 72%, Bi 17%"}, {"frequency_cm-1": 82, "symmetry": "B2g", "relative_intensity": null, "raman_active": true, "kinetic_energy": "Ba 53%, Cl 41%"}, {"frequency_cm-1": 82, "symmetry": "B1u (∥ c)", "relative_intensity": 0, "raman_active": false, "kinetic_energy": "Ba 67%, Bi 16%, Cl 16%"}, {"frequency_cm-1": 82, "symmetry": "Ag", "relative_intensity": null, "raman_active": true, "kinetic_energy": "Ba 52%, Cl 47%"}, {"frequency_cm-1": 85, "symmetry": "B2u (∥ b)", "relative_intensity": 12, "raman_active": false, "kinetic_energy": "Cl 71%, Ba 20%"}, {"frequency_cm-1": 93, "symmetry": "Ag", "relative_intensity": null, "raman_active": true, "kinetic_energy": "Ba 46%, Cl 45%"}, {"frequency_cm-1": 93, "symmetry": "B1g", "relative_intensity": null, "raman_active": true, "kinetic_energy": "Ba 79%, Cl 18%"}, {"frequency_cm-1": 93, "symmetry": "Au", "relative_intensity": null, "raman_active": false, "kinetic_energy": "Cl 82%"}, {"frequency_cm-1": 93, "symmetry": "B3g", "relative_intensity": null, "raman_active": true, "kinetic_energy": "Ba 80%"}, {"frequency_cm-1": 95, "symmetry": "B1u (∥ c)", "relative_intensity": 0, "raman_active": false, "kinetic_energy": "Ba 48%, Cl 34%, Bi 15%"}, {"frequency_cm-1": 96, "symmetry": "B3u (∥ a)", "relative_intensity": 11, "raman_active": false, "kinetic_energy": "Cl 71%, Ba 27%"}, {"frequency_cm-1": 97, "symmetry": "B2u (∥ b)", "relative_intensity": 0, "raman_active": false, "kinetic_energy": "Ba 85%"}, {"frequency_cm-1": 98, "symmetry": "B1g", "relative_intensity": null, "raman_active": true, "kinetic_energy": "Ba 61%, Cl 37%"}, {"frequency_cm-1": 98, "symmetry": "B2g", "relative_intensity": null, "raman_active": true, "kinetic_energy": "Ba 50%, Cl 37%"}, {"frequency_cm-1": 100, "symmetry": "B1u (∥ c)", "relative_intensity": 0, "raman_active": false, "kinetic_energy": "Cl 43%, Ba 34%, Bi 21%"}, {"frequency_cm-1": 103, "symmetry": "B3g", "relative_intensity": null, "raman_active": true, "kinetic_energy": "Ba 54%, Cl 45%"}, {"frequency_cm-1": 107, "symmetry": "B3u (∥ a)", "relative_intensity": 8, "raman_active": false, "kinetic_energy": "Ba 51%, Cl 41%"}, {"frequency_cm-1": 110, "symmetry": "B2g", "relative_intensity": null, "raman_active": true, "kinetic_energy": "Ba 84%"}, {"frequency_cm-1": 113, "symmetry": "B1u (∥ c)", "relative_intensity": 1, "raman_active": false, "kinetic_energy": "Cl 73%, Ba 15%"}, {"frequency_cm-1": 115, "symmetry": "Au", "relative_intensity": null, "raman_active": false, "kinetic_energy": "Cl 77%, Ba 21%"}, {"frequency_cm-1": 117, "symmetry": "B2u (∥ b)", "relative_intensity": 5, "raman_active": false, "kinetic_energy": "Cl 81%, Ba 18%"}, {"frequency_cm-1": 119, "symmetry": "Ag", "relative_intensity": null, "raman_active": true, "kinetic_energy": "Ba 71%, Cl 18%"}, {"frequency_cm-1": 120, "symmetry": "B2u (∥ b)", "relative_intensity": 0, "raman_active": false, "kinetic_energy": "Cl 68%, Ba 17%"}, {"frequency_cm-1": 120, "symmetry": "B3g", "relative_intensity": null, "raman_active": true, "kinetic_energy": "Cl 94%"}, {"frequency_cm-1": 121, "symmetry": "B2g", "relative_intensity": null, "raman_active": true, "kinetic_energy": "Ba 54%, Bi 28%"}, {"frequency_cm-1": 121, "symmetry": "B1g", "relative_intensity": null, "raman_active": true, "kinetic_energy": "Ba 56%, Cl 32%"}, {"frequency_cm-1": 124, "symmetry": "B3u (∥ a)", "relative_intensity": 0, "raman_active": false, "kinetic_energy": "Cl 69%, Ba 25%"}, {"frequency_cm-1": 125, "symmetry": "Au", "relative_intensity": null, "raman_active": false, "kinetic_energy": "Ba 49%, Cl 28%, Bi 20%"}, {"frequency_cm-1": 126, "symmetry": "Ag", "relative_intensity": null, "raman_active": true, "kinetic_energy": "Ba 46%, Cl 38%"}, {"frequency_cm-1": 126, "symmetry": "B3g", "relative_intensity": null, "raman_active": true, "kinetic_energy": "Ba 78%"}, {"frequency_cm-1": 127, "symmetry": "B1g", "relative_intensity": null, "raman_active": true, "kinetic_energy": "Cl 54%, Ba 39%"}, {"frequency_cm-1": 127, "symmetry": "Ag", "relative_intensity": null, "raman_active": true, "kinetic_energy": "Cl 55%, Ba 29%, Bi 15%"}, {"frequency_cm-1": 128, "symmetry": "B3u (∥ a)", "relative_intensity": 3, "raman_active": false, "kinetic_energy": "Ba 45%, Cl 36%, Bi 15%"}, {"frequency_cm-1": 131, "symmetry": "B2g", "relative_intensity": null, "raman_active": true, "kinetic_energy": "Cl 89%"}, {"frequency_cm-1": 135, "symmetry": "Au", "relative_intensity": null, "raman_active": false, "kinetic_energy": "Cl 66%, Ba 28%"}, {"frequency_cm-1": 139, "symmetry": "Ag", "relative_intensity": null, "raman_active": true, "kinetic_energy": "Cl 81%, Ba 16%"}, {"frequency_cm-1": 140, "symmetry": "B3u (∥ a)", "relative_intensity": 5, "raman_active": false, "kinetic_energy": "Cl 76%, Ba 18%"}, {"frequency_cm-1": 140, "symmetry": "B1u (∥ c)", "relative_intensity": 8, "raman_active": false, "kinetic_energy": "Ba 68%, Cl 17%"}, {"frequency_cm-1": 141, "symmetry": "B1u (∥ c)", "relative_intensity": 4, "raman_active": false, "kinetic_energy": "Cl 72%"}, {"frequency_cm-1": 143, "symmetry": "B2u (∥ b)", "relative_intensity": 24, "raman_active": false, "kinetic_energy": "Ba 55%, Cl 30%"}, {"frequency_cm-1": 147, "symmetry": "B1u (∥ c)", "relative_intensity": 15, "raman_active": false, "kinetic_energy": "Ba 65%, Bi 17%"}, {"frequency_cm-1": 148, "symmetry": "B3u (∥ a)", "relative_intensity": 9, "raman_active": false, "kinetic_energy": "Ba 46%, Cl 40%"}, {"frequency_cm-1": 151, "symmetry": "B3g", "relative_intensity": null, "raman_active": true, "kinetic_energy": "Cl 94%"}, {"frequency_cm-1": 152, "symmetry": "B1g", "relative_intensity": null, "raman_active": true, "kinetic_energy": "Cl 92%"}, {"frequency_cm-1": 153, "symmetry": "B2g", "relative_intensity": null, "raman_active": true, "kinetic_energy": "Ba 75%"}, {"frequency_cm-1": 154, "symmetry": "Au", "relative_intensity": null, "raman_active": false, "kinetic_energy": "Cl 89%"}, {"frequency_cm-1": 154, "symmetry": "Ag", "relative_intensity": null, "raman_active": true, "kinetic_energy": "Ba 76%"}, {"frequency_cm-1": 163, "symmetry": "B3u (∥ a)", "relative_intensity": 6, "raman_active": false, "kinetic_energy": "Ba 48%, Cl 30%"}, {"frequency_cm-1": 164, "symmetry": "Ag", "relative_intensity": null, "raman_active": true, "kinetic_energy": "Cl 87%"}, {"frequency_cm-1": 165, "symmetry": "B3g", "relative_intensity": null, "raman_active": true, "kinetic_energy": "Cl 83%"}, {"frequency_cm-1": 166, "symmetry": "B2u (∥ b)", "relative_intensity": 0, "raman_active": false, "kinetic_energy": "Cl 93%"}, {"frequency_cm-1": 169, "symmetry": "B2g", "relative_intensity": null, "raman_active": true, "kinetic_energy": "Cl 84%"}, {"frequency_cm-1": 170, "symmetry": "Ag", "relative_intensity": null, "raman_active": true, "kinetic_energy": "Cl 84%"}, {"frequency_cm-1": 172, "symmetry": "B1g", "relative_intensity": null, "raman_active": true, "kinetic_energy": "Cl 87%"}, {"frequency_cm-1": 172, "symmetry": "B3u (∥ a)", "relative_intensity": 3, "raman_active": false, "kinetic_energy": "Cl 85%"}, {"frequency_cm-1": 179, "symmetry": "B1u (∥ c)", "relative_intensity": 13, "raman_active": false, "kinetic_energy": "Cl 90%"}, {"frequency_cm-1": 190, "symmetry": "B2g", "relative_intensity": null, "raman_active": true, "kinetic_energy": "Cl 83%"}, {"frequency_cm-1": 199, "symmetry": "B1u (∥ c)", "relative_intensity": 0, "raman_active": false, "kinetic_energy": "Cl 91%"}, {"frequency_cm-1": 202, "symmetry": "B2g", "relative_intensity": null, "raman_active": true, "kinetic_energy": "Cl 94%"}, {"frequency_cm-1": 206, "symmetry": "Au", "relative_intensity": null, "raman_active": false, "kinetic_energy": "O 91%", "motion": "turns BiO₃ groups"}, {"frequency_cm-1": 206, "symmetry": "B2u (∥ b)", "relative_intensity": 0, "raman_active": false, "kinetic_energy": "O 93%", "motion": "turns BiO₃ groups"}, {"frequency_cm-1": 212, "symmetry": "B3g", "relative_intensity": null, "raman_active": true, "kinetic_energy": "O 95%", "motion": "turns BiO₃ groups"}, {"frequency_cm-1": 212, "symmetry": "B1g", "relative_intensity": null, "raman_active": true, "kinetic_energy": "O 94%", "motion": "turns BiO₃ groups"}, {"frequency_cm-1": 217, "symmetry": "B1u (∥ c)", "relative_intensity": 1, "raman_active": false, "kinetic_energy": "O 85%", "motion": "turns BiO₃ groups"}, {"frequency_cm-1": 220, "symmetry": "B3u (∥ a)", "relative_intensity": 30, "raman_active": false, "kinetic_energy": "O 83%", "motion": "turns BiO₃ groups"}, {"frequency_cm-1": 224, "symmetry": "Ag", "relative_intensity": null, "raman_active": true, "kinetic_energy": "O 92%", "motion": "turns BiO₃ groups"}, {"frequency_cm-1": 227, "symmetry": "B2g", "relative_intensity": null, "raman_active": true, "kinetic_energy": "O 88%", "motion": "turns BiO₃ groups"}, {"frequency_cm-1": 258, "symmetry": "B3g", "relative_intensity": null, "raman_active": true, "kinetic_energy": "O 95%", "motion": "turns BiO₃ groups"}, {"frequency_cm-1": 258, "symmetry": "B1g", "relative_intensity": null, "raman_active": true, "kinetic_energy": "O 95%", "motion": "turns BiO₃ groups"}, {"frequency_cm-1": 262, "symmetry": "Au", "relative_intensity": null, "raman_active": false, "kinetic_energy": "O 95%", "motion": "turns BiO₃ groups"}, {"frequency_cm-1": 264, "symmetry": "B2u (∥ b)", "relative_intensity": 42, "raman_active": false, "kinetic_energy": "O 95%", "motion": "turns BiO₃ groups"}, {"frequency_cm-1": 318, "symmetry": "B2g", "relative_intensity": null, "raman_active": true, "kinetic_energy": "O 92%", "motion": "bends BiO₃ groups"}, {"frequency_cm-1": 324, "symmetry": "Ag", "relative_intensity": null, "raman_active": true, "kinetic_energy": "O 93%", "motion": "bends BiO₃ groups"}, {"frequency_cm-1": 332, "symmetry": "B2u (∥ b)", "relative_intensity": 33, "raman_active": false, "kinetic_energy": "O 94%", "motion": "bends BiO₃ groups"}, {"frequency_cm-1": 333, "symmetry": "Au", "relative_intensity": null, "raman_active": false, "kinetic_energy": "O 95%", "motion": "bends BiO₃ groups"}, {"frequency_cm-1": 335, "symmetry": "B1u (∥ c)", "relative_intensity": 25, "raman_active": false, "kinetic_energy": "O 94%", "motion": "bends BiO₃ groups"}, {"frequency_cm-1": 336, "symmetry": "B3g", "relative_intensity": null, "raman_active": true, "kinetic_energy": "O 96%", "motion": "bends BiO₃ groups"}, {"frequency_cm-1": 345, "symmetry": "B1g", "relative_intensity": null, "raman_active": true, "kinetic_energy": "O 96%", "motion": "bends BiO₃ groups"}, {"frequency_cm-1": 348, "symmetry": "B3u (∥ a)", "relative_intensity": 8, "raman_active": false, "kinetic_energy": "O 95%", "motion": "bends BiO₃ groups"}, {"frequency_cm-1": 359, "symmetry": "Ag", "relative_intensity": null, "raman_active": true, "kinetic_energy": "O 95%", "motion": "bends BiO₃ groups"}, {"frequency_cm-1": 359, "symmetry": "B1u (∥ c)", "relative_intensity": 10, "raman_active": false, "kinetic_energy": "O 93%", "motion": "bends BiO₃ groups"}, {"frequency_cm-1": 361, "symmetry": "B2g", "relative_intensity": null, "raman_active": true, "kinetic_energy": "O 95%", "motion": "bends BiO₃ groups"}, {"frequency_cm-1": 373, "symmetry": "B3u (∥ a)", "relative_intensity": 33, "raman_active": false, "kinetic_energy": "O 92%", "motion": "bends BiO₃ groups"}, {"frequency_cm-1": 500, "symmetry": "Au", "relative_intensity": null, "raman_active": false, "kinetic_energy": "O 95%", "motion": "stretches Bi–O antisymmetrically"}, {"frequency_cm-1": 501, "symmetry": "B2u (∥ b)", "relative_intensity": 100, "raman_active": false, "kinetic_energy": "O 95%", "motion": "stretches Bi–O antisymmetrically"}, {"frequency_cm-1": 519, "symmetry": "Ag", "relative_intensity": null, "raman_active": true, "kinetic_energy": "O 95%", "motion": "stretches Bi–O antisymmetrically"}, {"frequency_cm-1": 519, "symmetry": "B2g", "relative_intensity": null, "raman_active": true, "kinetic_energy": "O 95%", "motion": "stretches Bi–O antisymmetrically"}, {"frequency_cm-1": 522, "symmetry": "B3g", "relative_intensity": null, "raman_active": true, "kinetic_energy": "O 95%", "motion": "stretches Bi–O antisymmetrically"}, {"frequency_cm-1": 529, "symmetry": "B1u (∥ c)", "relative_intensity": 7, "raman_active": false, "kinetic_energy": "O 95%", "motion": "stretches Bi–O antisymmetrically"}, {"frequency_cm-1": 536, "symmetry": "B3u (∥ a)", "relative_intensity": 74, "raman_active": false, "kinetic_energy": "O 95%", "motion": "stretches Bi–O antisymmetrically"}, {"frequency_cm-1": 537, "symmetry": "B1g", "relative_intensity": null, "raman_active": true, "kinetic_energy": "O 94%", "motion": "stretches Bi–O antisymmetrically"}, {"frequency_cm-1": 600, "symmetry": "B1u (∥ c)", "relative_intensity": 29, "raman_active": false, "kinetic_energy": "O 95%", "motion": "stretches Bi–O symmetrically"}, {"frequency_cm-1": 604, "symmetry": "B2g", "relative_intensity": null, "raman_active": true, "kinetic_energy": "O 95%", "motion": "stretches Bi–O symmetrically"}, {"frequency_cm-1": 613, "symmetry": "Ag", "relative_intensity": null, "raman_active": true, "kinetic_energy": "O 95%", "motion": "stretches Bi–O symmetrically"}, {"frequency_cm-1": 616, "symmetry": "B3u (∥ a)", "relative_intensity": 0, "raman_active": false, "kinetic_energy": "O 95%", "motion": "stretches Bi–O symmetrically"}]}, "structure": {"cell": {"a": 7.008, "b": 12.008, "c": 11.963}, "sites": [["Ba", "4c", 0.1479, 0.25, 0.0244], ["Ba", "8d", 0.1714, 0.0685, 0.3884], ["Bi", "4c", 0.0962, 0.25, 0.6309], ["O", "4c", 0.2839, 0.25, 0.4985], ["O", "8d", 0.0712, 0.6277, 0.4444], ["Cl", "4c", 0.4143, 0.25, 0.234], ["Cl", "8d", 0.1135, 0.5061, 0.135]], "relaxed_in": "r²SCAN+rVV10", "starting_structure": "a measured one from the Crystallography Open Database"}, "ground_state": {"method": "r²SCAN+rVV10", "program": "dft", "energy_above_hull_meV_per_atom": 0, "magnetic_order": "none"}, "notes_on_the_results": {"notes": ["The Born charges, as means over directions and each element's atoms, are 2.68 for Ba, 2.57 for Bi, −2.19 for O and −1.35 for Cl. A line's dipole needn't follow from the mean Born charges, since their principal values run from 2.20 to 3.65 for Ba, from 1.93 to 3.08 for Bi and from −3.16 to −1.49 for O.", "The remaining notes are on the crystal's structure and ground state.", "The ground state's band edges weren't searched for again with spin–orbit coupling, so its gap with that may be too wide."]}, "run_times": {"this_property": ["r²SCAN+rVV10 finite-difference Γ-point phonons with their ground state (40 atoms, 12 k-points): 8.9 min on 16 vCPUs (Intel Xeon).", "r²SCAN DFPT permittivity and Born charges with their ground state (40 atoms, 12 k-points, further k-points of its own for the field's response): 66 s on 16 vCPUs (AMD EPYC).", "Together these used 2.7 vCPU-hours."]}}